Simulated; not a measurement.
{"series": "the step X–H + H₂O → X–OH + H₂ (X is the site's own atom), at the dangling bonds in a stack of Al₂O₃ on In₀.₅Ga₀.₅As(110)", "what_changes": "the site", "about": "These values are gathered from the members' own records, and the series may have further members that aren't given here. A pair of members is compared in the methods that have both. The methods disagree on it if two put it in opposite orders, each by more than any stated margin, and it's otherwise too close to tell if one is within that margin. Signs are counted likewise. A percentage is null where the mean size is within the margin. Agreement between methods doesn't show that they're right.", "quantities": [{"quantity": "the reaction energy, in eV", "methods_and_checks": ["Plane-wave PAW DFT, with waves that fade out about a cutoff of 510 eV and end at 561, the one k-point (¼, ¼, ¼) and 0.01 eV of Gaussian smearing. A learned potential proposed each route, and r²SCAN and HSE06 each relaxed its ends and its elastic band, unless a member's note says otherwise. The other hybrids are single points on HSE06's path, and the other functionals on r²SCAN's. Each member has its own lowest route, so the partner atoms can differ, as well as what the series changes. A route has a start and an end. Each is this route's own local minimum, with the reactants or the products side by side, and their lowest form can lie well under it. Against 10 measured activation energies of H₂'s reaction with dangling bonds and of the H's loss, with zero-point terms, HSE06 was 0.35 eV off on average (16% of their size). That missed our marks, but beat predicting no change between like cases. The others' mean misses were: HISS 0.36 eV (17%), r²SCAN 0.39 eV (18%). At the Si and Ge of a channel, its barriers counted from H₂ in the gas were on average 0.33 eV too low (21%), and its energies to free an H atom 0.48 eV too high (18%). Some of the measured barriers count from H₂ dissolved in the oxide, which could move that first error by 0.1 eV (6%) either way. Those are all in Si, SiGe, SiC or SiO₂, and no other material's, passivant's or step's energy was checked. On Al₂O₃ on In₀.₅Ga₀.₅As(110): Its faces' As was allowed to bond to the film's metal but not to O, which sets a large dipole. Six As and two Ga atoms there are threefold. In HSE06 the film's bands, and probably its defects' levels with them, lie 1.5 eV lower against the channel than on a cation-terminated (001) face, and the barrier for electrons is 1.2 eV in place of 2.8. Measured barriers are nearer the latter."], "members": [{"member": "a dangling bond on As, backed by two Ga and one In, at H120, 1.1 Å into the In₀.₅Ga₀.₅As from interface 2, the lower (110) face of In₀.₅Ga₀.₅As under Al₂O₃", "note": "In HSE06 and r²SCAN the program warned that an end may lie above its minimum, which would make the barrier from it too low. In HSE06 the path passes a well of at least 0.32 eV, so it is more than one step, and only one of its tops was climbed. In HSE06 the path dips at least 0.32 eV under its start on that side of the top, so the barrier from that dip is higher. In r²SCAN the path passes a well of at least 0.23 eV, so it is more than one step, and only one of its tops was climbed. In r²SCAN the path dips at least 0.23 eV under its start on that side of the top, so the barrier from that dip is higher. An H lies between its bonds at only one of HSE06's and r²SCAN's tops. So r²SCAN's zero-point terms may not suit the hybrids' barriers, and neither the hybrids' rates nor an isotope ratio is given.", "HSE06": 0.92, "HISS": 0.86, "r²SCAN": 0.86, "r²SCAN+rVV10": 0.86, "RPBE": 0.92}, {"member": "a dangling bond on Ga, backed by three As, at H110, 1.2 Å into the In₀.₅Ga₀.₅As from interface 1, the upper (110) face of In₀.₅Ga₀.₅As under Al₂O₃", "note": "In r²SCAN another route's end, with the products placed otherwise, lies 0.43 eV under this one's, so the barrier from there is that much higher. The two paths differ in whether Al204–H263 changes, so some of the functionals' spread may come from that.", "HSE06": 0.02, "HISS": -0.01, "r²SCAN": -0.04, "r²SCAN+rVV10": -0.04, "RPBE": -0.03}], "agreement": {"margin": 0.05, "all methods": {"on_each_member's_sign": {"agree": 1, "disagree": 0, "too_close_to_tell": 1}, "on_each_pair's_order": {"agree": 1, "disagree": 0}}, "HISS against HSE06": {"on_each_member's_sign": {"agree": 1, "disagree": 0, "too_close_to_tell": 1}, "on_each_pair's_order": {"agree": 1, "disagree": 0}, "mean_difference": -0.045, "mean_absolute_difference_as_percent_of_the_mean_size": 9.6, "mean_absolute_difference_in_changes_between_members_as_percent_of_their_mean_size": 3.3}, "r²SCAN against HSE06": {"on_each_member's_sign": {"agree": 1, "disagree": 0, "too_close_to_tell": 1}, "on_each_pair's_order": {"agree": 1, "disagree": 0}, "mean_difference": -0.06, "mean_absolute_difference_as_percent_of_the_mean_size": 12.8, "mean_absolute_difference_in_changes_between_members_as_percent_of_their_mean_size": 0.0}, "r²SCAN+rVV10 against HSE06": {"on_each_member's_sign": {"agree": 1, "disagree": 0, "too_close_to_tell": 1}, "on_each_pair's_order": {"agree": 1, "disagree": 0}, "mean_difference": -0.06, "mean_absolute_difference_as_percent_of_the_mean_size": 12.8, "mean_absolute_difference_in_changes_between_members_as_percent_of_their_mean_size": 0.0}, "RPBE against HSE06": {"on_each_member's_sign": {"agree": 1, "disagree": 0, "too_close_to_tell": 1}, "on_each_pair's_order": {"agree": 1, "disagree": 0}, "mean_difference": -0.025, "mean_absolute_difference_as_percent_of_the_mean_size": 5.3, "mean_absolute_difference_in_changes_between_members_as_percent_of_their_mean_size": 5.6}}}]}